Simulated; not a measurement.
{"formula": "C12H18O5", "space_group": "Pc", "property": "band gap", "method": {"name": "HSE06, without phonons or spin–orbit coupling, but for the values that name the coupling", "program": "dft", "known_error": "In our tests on crystals of molecules or rare-gas atoms, HSE06's gap was 2 to 4.6 eV narrower than our G₀W₀'s and 3.8 narrower than one measured band gap, though 0.3 above one edge of absorption."}, "structure": {"cell": {"a": 7.461, "b": 8.57, "c": 11.672, "beta": 129.67}, "sites": [["C", "2a", 0, 0.0088, 0], ["C", "2a", 0.0107, 0.2665, 0.1116], ["C", "2a", 0.0318, 0.1056, 0.904], ["C", "2a", 0.0604, 0.3475, 0.0154], ["C", "2a", 0.2379, 0.0553, 0.6346], ["C", "2a", 0.232, 0.4809, 0.097], ["C", "2a", 0.3833, 0.1307, 0.6024], ["C", "2a", 0.6218, 0.3865, 0.0255], ["C", "2a", 0.7598, 0.2253, 0.4786], ["C", "2a", 0.8442, 0.1327, 0.4122], ["C", "2a", 0.8808, 0.3773, 0.1366], ["C", "2a", 0.8853, 0.1103, 0.0456], ["H", "2a", 0.1218, 0.0424, 0.8732], ["H", "2a", 0.1811, 0.2474, 0.2202], ["H", "2a", 0.1728, 0.4363, 0.6375], ["H", "2a", 0.2457, 0.4608, 0.52], ["H", "2a", 0.2764, 0.187, 0.4933], ["H", "2a", 0.4035, 0.4373, 0.1914], ["H", "2a", 0.484, 0.0386, 0.6012], ["H", "2a", 0.5033, 0.2143, 0.6896], ["H", "2a", 0.5478, 0.2912, 0.0459], ["H", "2a", 0.5581, 0.3745, 0.9121], ["H", "2a", 0.5625, 0.4958, 0.0388], ["H", "2a", 0.6032, 0.1683, 0.4483], ["H", "2a", 0.7154, 0.3427, 0.4323], ["H", "2a", 0.7039, 0.1292, 0.9471], ["H", "2a", 0.8828, 0.4494, 0.8237], ["H", "2a", 0.8611, 0.1406, 0.802], ["H", "2a", 0.8843, 0.05, 0.1275], ["H", "2a", 0.8874, 0.2292, 0.6001], ["O", "2a", 0.1704, 0.2387, 0.9852], ["O", "2a", 0.3043, 0.0451, 0.7602], ["O", "2a", 0.7904, 0.1662, 0.2927], ["O", "2a", 0.8471, 0.3972, 0.8824], ["O", "2a", 0.9934, 0.4592, 0.2486]], "relaxed_in": "r²SCAN+rVV10", "starting_structure": "a measured one from the Crystallography Open Database"}, "values": {"band_gap_eV": 4.7, "gap_type": "direct", "valence_top_at": "Γ", "conduction_bottom_at": "Γ", "least_direct_gap_eV": 4.7, "band_gap_with_spin_orbit_eV": 4.7}, "ground_state": {"method": "r²SCAN+rVV10", "program": "dft", "energy_above_hull_meV_per_atom": 170, "band_gap_eV": 3.37, "magnetic_order": "none"}, "notes_on_the_results": {"notes": ["Spin–orbit coupling doesn't change the gap in r²SCAN on this structure, and so is taken not to change HSE06's.", "The remaining notes are on the crystal's structure and ground state.", "Its volume ends 6% smaller than in the measured structure from which it began. The calculation leaves out thermal and zero-point expansion."]}, "run_times": {"this_property": ["HSE06 single point with band energies (70 atoms, 12 k-points, bands at 8 k-points): 30 s on 16 vCPUs (AMD EPYC).", "r²SCAN single point, 2 runs (70 atoms): 7 s (3×3×3 k-mesh) and 26 s (72 k-points) on 16 vCPUs.", "r²SCAN single point with band energies, 2 runs (70 atoms, 3×3×3 k-mesh): 9 s (bands at 5 k-points) and 34 s (bands at 50 k-points) on 16 vCPUs.", "r²SCAN+SOC single point with band energies (70 atoms, 3×3×3 k-mesh, with a search for the band edges over many further k-points): 2.7 min on 16 vCPUs (Intel Xeon).", "Together these used 72 vCPU-minutes.", "Of these, the runs added for a study of the band edges with spin–orbit coupling (methods run: r²SCAN, r²SCAN+SOC) used 64 vCPU-minutes.", "A calculation may also rest on runs that weren't added for it."]}}